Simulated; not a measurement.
{"formula": "LuH2", "space_group": "Fm-3m", "property": "optical response and colour of a metal", "method": {"name": "r²SCAN", "program": "dft", "known_error": "In our tests on 21 metals, its reflectance near 633 nm missed the measured one by 4 percentage points in the median, but by 19 to 28 in copper, TiN and AuAl₂, and in an earlier test by 38 in VN."}, "notes": ["The spectrum is that of independent particles, without local fields or spin–orbit coupling. The free electrons' damping isn't calculated, but taken as 0.1 eV. The transitions between bands are smeared by 0.1 eV, and their lifetimes, which would smooth peaks and dips, are left out.", "A reflectance is a flat surface's at normal incidence, and the colour is that of its mirror reflection in daylight. They and ε are means over polarisations. The film is free-standing and has that mean ε, and the sunlight is AM1.5G. The sphere is far smaller than the wavelength, and a value for a range is a mean over photon energy. The dip is the lowest clear local minimum from 390 to 750 nm, and its place is only rough.", "The lowest plasmon is taken as the first energy at which ε₁ rises through zero with an ε₂ under 2, or under 5 if that zero is sharp. The strongest peak of energy loss can lie far higher."], "structure": {"cell": {"a": 4.993}, "sites": [["Lu", "4a", 0, 0, 0], ["H", "8c", 0.25, 0.25, 0.25]], "relaxed_in": "r²SCAN", "starting_structure": "a measured one from the Crystallography Open Database"}, "values": {"unscreened_plasma_energy_of_free_electrons_eV": 5.28, "lowest_plasmon_eV": 1.82, "interband_onset_eV": 2.37, "width_of_clear_window_above_plasmon_eV": 0.55, "reflectance_percent": {"450 nm": 29, "550 nm": 15, "633 nm": 2, "650 nm": 1}, "permittivity_at_633_nm": {"ε1": 1.6, "ε2": 0.37}, "dip_in_reflectance": {"wavelength_nm": 650, "reflectance_percent": 1}, "interband_ε2": {"0.5 eV": 0.0, "0.75 eV": 0.0, "1 eV": 0.0, "1.25 eV": 0.0, "1.5 eV": 0.0, "2 eV": 0.0, "3 eV": 7.7, "5 eV": 5.4}, "colour_CIELAB": {"L*": 44, "a*": -13, "b*": -28, "C*": 30}, "sunlight_absorbed_by_an_opaque_piece_percent": 44, "daylight_through_a_10_nm_film_percent": 87, "absorption_of_a_small_sphere_in_water_um2_per_um3": {"400 to 700 nm": 6.3, "700 to 1350 nm": 34}, "mean_interband_ε2_from_800_to_2500_nm": 0.0}, "ground_state": {"method": "r²SCAN", "program": "dft", "energy_above_hull_meV_per_atom": 0, "magnetic_order": "none"}, "notes_on_the_results": {"notes": ["With the transitions between bands, the lowest plasmon lies at 1.82 eV, where the mean ε₁ rises through zero and ε₂, with the free electrons' part, is 0.46.", "Up to 8 eV, the mean ε₂ of the transitions between bands has local peaks of 16 at 3.4 eV and 6.5 at 5.2 eV. It first reaches 1 at 2.37 eV. It stays under 1 from the plasmon up to 2.37 eV, which is a clear window of 0.55 eV.", "Between 0.5 and 5 eV, a small sphere of it in water absorbs with its most prominent peak at 1.57 eV, where its cross-section for each volume is 229 μm² per μm³ and ε is −3.4 + 0.72i. The sphere's plasmon needs ε₁ near −3.5 and a small ε₂."]}, "run_times": {"this_property": ["r²SCAN single point with independent-particle optics (3 atoms, 12×12×12 k-mesh, 17 empty bands): 14 s on 4 vCPUs (AMD EPYC)."]}}